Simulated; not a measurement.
{"formula": "Ti2Ir", "space_group": "I4/mmm", "property": "relaxed structure and formation energy", "method": {"name": "r²SCAN", "program": "dft", "known_error": "On alloys and other crystals with few anions or none in our tests, it missed measured formation enthalpies by 0.05 eV per atom and volumes by 1.5% on average. Its competing phases and elements may have used one too. Put on one zero, their energies agreed within 0.13 meV per atom in nine of ten, but about one magnetic run in fifty ended in another state."}, "notes": ["A learned potential took the relaxation's first steps, and DFT finished it. No distortion of lower symmetry was looked for, except any that an order of spins or orbitals brings, so the crystal may be unstable against one.", "The values with spin–orbit coupling rest on a further run, with no atom moved. All the others leave it out.", "The hull is built from a list of measured and predicted phases of these elements, in the same method. Most of those were relaxed by a learned potential and then loosely by DFT, which in a few left the potential's cell as it was.", "In our tests the cohesive energies of 22 transition metals missed by 0.4 eV per atom on average, and a compound carries its elements' errors in proportion.", "The states at the Fermi level are averaged over about 0.1 eV.", "The formation energy is relative to ω-Ti (lower in r²SCAN than its usual form) and fcc Ir."], "values": {"formation_energy_eV_per_atom": -0.781, "energy_above_hull_meV_per_atom": 0, "cohesive_energy_eV_per_atom": 6.28, "band_gap_eV": 0.0, "states_at_fermi_level_per_eV_per_atom": 0.38, "unenhanced_sommerfeld_coefficient_mJ_per_K2_per_mol_of_atoms": 0.91, "density_g_per_cm3": 10.46, "volume_Å3_per_atom": 15.24, "magnetic_order": "none", "formation_energy_with_spin_orbit_eV_per_atom": -0.776, "band_gap_with_spin_orbit_eV": 0.0, "states_at_fermi_level_with_spin_orbit_per_eV_per_atom": 0.39, "dimensions_of_bonding": 3, "is_polar": false, "nearest_neighbours_Å": {"Ti–Ir": 2.68}, "neighbours": {"Ti": "5 Ir (4 at 2.68 and 1 at 3.30 Å) and 9 Ti (4 at 2.76, 4 at 3.06 and 1 at 3.16 Å)", "Ir": "10 Ti (8 at 2.68 and 2 at 3.30 Å) and 4 Ir at 3.06 Å"}, "lowest_mixture_of_other_formulas": [{"formula": "Ti5Ir3", "space_group": "P4/mmm", "share_of_atoms": 0.667, "formation_energy_eV_per_atom": -0.807, "structure_is_from": "Alexandria"}, {"formula": "Ti3Ir", "space_group": "Pm-3n", "share_of_atoms": 0.333, "formation_energy_eV_per_atom": -0.614, "structure_is_from": "the Materials Project"}], "energy_above_that_mixture_meV_per_atom": -38}, "structure": {"cell": {"a": 3.061, "c": 9.756}, "sites": [["Ti", "4e", 0, 0, 0.3378], ["Ir", "2a", 0, 0, 0]], "relaxed_in": "r²SCAN", "before_relaxation": {"source": "a calculated one, made by putting other elements into a structure from the Materials Project or the Crystallography Open Database and relaxing it with the learned potential PET-OMat", "space_group": "I4/mmm", "cell": {"a": 3.074, "c": 9.816}, "sites": [["Ti", "4e", 0, 0, 0.3378], ["Ir", "2a", 0, 0, 0]]}}, "notes_on_the_results": {"notes": ["Learned potentials relaxed some other structures of this formula and put them higher, and DFT didn't calculate them, so one may still be lower. The nearest are in space groups Fd-3m and I4/mcm, and are estimated to lie about 55 and 140 meV per atom higher.", "The relaxed crystal is itself among the listed phases, one built by analogy with a form of Ti₂Rh.", "No lower state came from starting with parallel spins."]}, "run_times": {"relaxation_and_ground_state": ["r²SCAN single point, 4 runs (3 atoms): from 4 s (800 k-points, light settings) to 7 s (800 k-points, spin-polarised, light settings) on 4 vCPUs (AMD EPYC), summing to 22 s.", "r²SCAN relaxation (3 atoms, 800 k-points, 6 steps): 9 s on 4 vCPUs (AMD EPYC).", "r²SCAN relaxation (3 atoms, 4,608 k-points, 5 steps): 8 s on 16 vCPUs (AMD EPYC).", "r²SCAN single point with band energies (3 atoms, 972 k-points, bands at 387 k-points): 9 s on 4 vCPUs (AMD EPYC).", "r²SCAN single point with density of states (3 atoms, 3,087 k-points): 10 s on 4 vCPUs (AMD EPYC).", "r²SCAN+SOC single point with density of states (3 atoms, 3,087 k-points): 7 s on 16 vCPUs (AMD EPYC).", "Together these used 7.3 vCPU-minutes."]}}